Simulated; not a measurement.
{"formula": "Ni6GeAs", "space_group": "P4/mmm", "property": "relaxed structure and formation energy", "method": {"name": "r²SCAN", "program": "dft", "known_error": "On alloys and other crystals with few anions or none in our tests, it missed measured formation enthalpies by 0.05 eV per atom and volumes by 1.5% on average. Its competing phases and elements may have used any of our builds. Put on one zero, their energies agreed within 0.13 meV per atom in nine of ten, but about one magnetic run in fifty ended in another state."}, "notes": ["A learned potential took the relaxation's first steps, and DFT finished it. No distortion of lower symmetry was looked for, except any that an order of spins or orbitals brings, so the crystal may be unstable against one.", "The hull is built from a list of measured and predicted phases of these elements, in the same method. Most of those were relaxed by a learned potential and then loosely by DFT, which in a few left the potential's cell as it was.", "In our tests the cohesive energies of 22 transition metals missed by 0.4 eV per atom on average, and a compound carries its elements' errors in proportion.", "The states at the Fermi level are averaged over about 0.1 eV.", "A label such as Ni1 counts that element's sites, in the structure's order.", "The formation energy is relative to ferromagnetic fcc Ni, diamond Ge and black As (not its usual form).", "Our list of phases has no other structure of this formula, so none was compared."], "values": {"formation_energy_eV_per_atom": -0.184, "energy_above_hull_meV_per_atom": 34, "cohesive_energy_eV_per_atom": 4.52, "band_gap_eV": 0.0, "states_at_fermi_level_per_eV_per_atom": 0.56, "unenhanced_sommerfeld_coefficient_mJ_per_K2_per_mol_of_atoms": 1.31, "density_g_per_cm3": 9.35, "volume_Å3_per_atom": 11.09, "magnetic_order": "none", "dimensions_of_bonding": 3, "is_polar": false, "nearest_neighbours_Å": {"Ni–Ni": 2.49, "Ni–As": 2.5, "Ni–Ge": 2.5}, "neighbours": {"Ni1": "8 Ni at 2.50 Å, 2 Ge at 2.50 Å and 2 As at 2.50 Å", "Ni2": "8 Ni (2 at 2.49, 4 at 2.50 and 2 at 2.52 Å), 2 Ge at 2.50 Å and 2 As at 2.51 Å", "Ge": "12 Ni at 2.50 Å [cuboctahedron]", "As": "12 Ni (4 at 2.50 and 8 at 2.51 Å) [AsNi₁₂ cuboctahedron]"}, "shortest_distances_of_other_pairs_Å": {"Ge–Ge": 3.54}, "lowest_mixture_of_other_formulas": [{"formula": "Ni3Ge", "space_group": "Pm-3m", "share_of_atoms": 0.5, "formation_energy_eV_per_atom": -0.244, "structure_is_from": "the Materials Project"}, {"formula": "Ni12As5", "space_group": "I4/m", "share_of_atoms": 0.425, "formation_energy_eV_per_atom": -0.224, "structure_is_by_analogy": true}, {"formula": "Ni", "share_of_atoms": 0.075}], "energy_above_that_mixture_meV_per_atom": 34}, "structure": {"cell": {"a": 5.01, "c": 3.536}, "sites": [["Ni", "2e", 0, 0.5, 0.5], ["Ni", "4j", 0.2489, 0.2489, 0], ["Ge", "1b", 0, 0, 0.5], ["As", "1d", 0.5, 0.5, 0.5]], "relaxed_in": "r²SCAN", "before_relaxation": {"source": "a calculated one from the Alexandria database", "space_group": "P4/mmm", "cell": {"a": 5.075, "c": 3.573}, "sites": [["Ni", "2e", 0, 0.5, 0.5], ["Ni", "4j", 0.2489, 0.2489, 0], ["Ge", "1b", 0, 0, 0.5], ["As", "1d", 0.5, 0.5, 0.5]]}}, "notes_on_the_results": {"notes": ["The relaxed crystal is itself among the listed phases, one from Alexandria.", "No lower state came from starting with parallel or opposed spins."]}, "run_times": {"relaxation_and_ground_state": ["The learned potential PET-OMat, first guess at the structure, which DFT may not use (8 atoms): 9 s on 4 vCPUs (Intel Xeon).", "r²SCAN single point, 12 runs: from 7 s (8 atoms, 384 k-points, light settings) to 53 s (16 atoms, 192 k-points, spin-polarised, light settings) on 4 vCPUs, summing to 4.0 min.", "r²SCAN relaxation (8 atoms, 432 k-points, 7 steps): 20 s on 4 vCPUs (AMD EPYC).", "r²SCAN single point with band energies (8 atoms, 504 k-points, bands at 249 k-points): 20 s on 4 vCPUs (AMD EPYC).", "Together these used 19 vCPU-minutes."]}}